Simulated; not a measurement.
{"formula": "C24H32CuN8O4S2", "space_group": "P-1", "property": "orbital make-up of the electronic states", "method": {"name": "r²SCAN+rVV10, with Löwdin's projections of the states", "program": "our DFT code", "known_error": "In our tests on 61 crystals, our DFT code and VASP agreed within 0.05 eV on a centre and 1 point on a share nine times in ten, but another choice of orbitals often changes a share by 10 to 60% of itself, and typically moves a centre by 0.1 eV, or by 0.3 for an early metal's d and 0.7 for a metal's p."}, "notes": ["Our DFT code projects the states on free atoms' orbitals, made orthogonal by Löwdin's method, and our own script averages over energy, so counts and shares are approximate.", "A shell's centre is the mean energy of the middle 80% of its filled states, over all its element's atoms, and its marks are the means around their 10% and 90% points. Its count includes its share of the bonds, so a formally empty shell has one too.", "What a shell has below the lowest energy that is counted, as in the 2s bands of N, O and F, is left out, so its count can be short.", "Energies are from the valence-band top, and states are counted down to −12 eV. A shell may have gaps between its marks, so its centre is a mean and needn't be a level. Weight in a distant band can pull a mark far out, and the centre too.", "The shares of the highest filled and the lowest empty state are means over any states that are degenerate with them. Those within 0.3 eV can differ, since a flatter band nearby can outweigh that state.", "The rest of the states lies in shells that aren't named, such as most elements' outer s, or in no orbital, as between the atoms. Most metals' empty p shells aren't projected on, so their neighbours' counts and shares take in part of that weight.", "The remaining notes are on the crystal's structure and ground state.", "Without a U, the gap in r²SCAN+rVV10 of a compound with moments on an open d shell can be several times too narrow.", "r²SCAN+rVV10 can choose the wrong magnetic order, or give one to a crystal that really has none."], "caution": "The crystal's structure or ground state is in some doubt; see the notes after the results.", "structure": {"cell": {"a": 7.328, "b": 9.121, "c": 10.389, "alpha": 79.72, "beta": 89.8, "gamma": 75.11}, "sites": [["N", "2i", 0.1257, 0.817, 0.5374], ["N", "2i", 0.159, 0.9548, 0.8458], ["N", "2i", 0.1898, 0.8444, 0.1161], ["N", "2i", 0.2346, 0.4218, 0.0152], ["H", "2i", 0.0455, 0.7112, 0.3433], ["H", "2i", 0.0635, 0.0838, 0.2526], ["H", "2i", 0.182, 0.3356, 0.2075], ["H", "2i", 0.1193, 0.4992, 0.6213], ["H", "2i", 0.1284, 0.6494, 0.9156], ["H", "2i", 0.2026, 0.2179, 0.6463], ["H", "2i", 0.2109, 0.4423, 0.4762], ["H", "2i", 0.2233, 0.7823, 0.4712], ["H", "2i", 0.2383, 0.2997, 0.8683], ["H", "2i", 0.1031, 0.5409, 0.1589], ["H", "2i", 0.3724, 0.5966, 0.958], ["H", "2i", 0.3459, 0.451, 0.1917], ["H", "2i", 0.2893, 0.5242, 0.8278], ["H", "2i", 0.3913, 0.9877, 0.9349], ["H", "2i", 0.3975, 0.0788, 0.2483], ["H", "2i", 0.4727, 0.8412, 0.5636], ["Cu", "1a", 0, 0, 0], ["C", "2i", 0.0491, 0.2062, 0.4791], ["C", "2i", 0.0719, 0.2851, 0.5914], ["C", "2i", 0.0839, 0.9148, 0.7444], ["C", "2i", 0.0889, 0.4487, 0.5384], ["C", "2i", 0.1939, 0.8687, 0.6412], ["C", "2i", 0.2178, 0.2947, 0.9741], ["C", "2i", 0.2148, 0.4375, 0.1515], ["C", "2i", 0.2572, 0.5554, 0.9235], ["C", "2i", 0.3023, 0.7795, 0.2012], ["C", "2i", 0.3409, 0.9556, 0.8491], ["C", "2i", 0.3834, 0.873, 0.643], ["C", "2i", 0.4565, 0.9178, 0.7476], ["O", "2i", 0.1782, 0.171, 0.4059], ["O", "2i", 0.1847, 0.1812, 0.0446], ["S", "2i", 0.4539, 0.6851, 0.32]], "relaxed_in": "r²SCAN+rVV10", "starting_structure": "a measured one from the Crystallography Open Database"}, "values": {"filled_shells": {"N 2p": {"electrons_per_atom": 3.5, "centre_eV": -4.7, "lower_mark_eV": -9.1, "upper_mark_eV": -0.5}, "H 1s": {"electrons_per_atom": 0.7, "centre_eV": -5.6, "lower_mark_eV": -9.4, "upper_mark_eV": -2.6}, "Cu 3d": {"electrons_per_atom": 9.2, "centre_eV": -2.05, "lower_mark_eV": -4.8, "upper_mark_eV": -0.4}, "C 2p": {"electrons_per_atom": 2.7, "centre_eV": -5.19, "lower_mark_eV": -9.1, "upper_mark_eV": -2.0}, "O 2p": {"electrons_per_atom": 4.7, "centre_eV": -3.22, "lower_mark_eV": -6.9, "upper_mark_eV": -0.7}, "S 3p": {"electrons_per_atom": 4.3, "centre_eV": -1.71, "lower_mark_eV": -5.5, "upper_mark_eV": -0.2}}, "shares_within_0.3_eV_of_the_valence_band_top_percent": {"S 3p": 39, "N 2p": 24, "Cu 3d": 17, "O 2p": 8, "C 2p": 7, "H 1s": 2, "the rest": 4}, "shares_within_0.3_eV_of_the_conduction_band_bottom_percent": {"Cu 3d": 59, "N 2p": 20, "C 2p": 3, "H 1s": 2, "S 3p": 2, "the rest": 14}, "shares_of_the_highest_filled_state_percent": {"N 2p": 31, "S 3p": 28, "Cu 3d": 21, "C 2p": 6, "O 2p": 3, "H 1s": 3, "the rest": 10}, "shares_of_the_lowest_empty_state_percent": {"Cu 3d": 59, "N 2p": 20, "C 2p": 3, "H 1s": 2, "S 3p": 1, "the rest": 14}, "other_spins_edge_below_the_valence_band_top_eV": 0.04, "other_spins_edge_above_the_conduction_band_bottom_eV": 1.34, "top_and_bottom_have_opposite_spins": true}, "ground_state": {"method": "r²SCAN+rVV10", "program": "our DFT code", "energy_above_hull_meV_per_atom": 180, "magnetic_order": "ferromagnetic", "kind_of_order_is_decided_in_this_method": false}, "notes_on_the_results": {"notes": ["The remaining notes are on the crystal's structure and ground state.", "Its volume ends 6% smaller than in the measured structure from which it began. The calculation leaves out thermal and zero-point expansion.", "The magnetic order is undecided, since the lowest states are too close to rank with confidence. The spins lie 7.3 Å or more apart and hardly couple, so they would be paramagnetic at all but the lowest temperatures.", "The gap depends on the order: in r²SCAN+rVV10 and on the same k-points, another state, with opposed spins and no net moment, has a gap that is 0.05 eV wider."]}, "run_times": {"this_property": ["Our DFT code, r²SCAN+rVV10 single point with density of states (71 atoms, 36 k-points, 336-point k-mesh for the density of states, spin-polarised): 6.3 min on 16 vCPUs (AMD EPYC)."]}}